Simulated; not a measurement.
{"material": "Pm-3m SrMg(110) on Fd-3m LuRh₂(110)", "family": "joints between two conductors", "design": {"substrate": "LuRh2", "film": "SrMg", "fit": 1}, "method": "One abrupt interface between two stoichiometric slabs in vacuum, at 0 K, with the film strained to the substrate. Indices are on the axes of each space group's standard setting. Each crystal was relaxed beforehand in r²SCAN+rVV10 in VASP. The learned potential PET-MAD ranked its faces and endings, and with D3 chose the arrangement, and but for magnetic metals and some other magnets set the film's thinning and inner displacements and each slab's far face, which DFT holds as they are. r²SCAN+rVV10 in our DFT code (PAW, 480 eV, dipole correction) relaxed up to 6 Å on each side of the interface, and the same atoms of each slab alone, for up to three pairs of endings. The values are those of the pair with the highest work of separation less the cost of its two cuts, which is the potential's less what the bare slabs gain in DFT.", "check_against_measurements": {"summary": "The works were compared with published values for 30 pairs. The 6 pairs of solid elements, whose values rest on estimated surface energies, were 0.27 J/m² off (root mean square), but the 24 of a metal on a carbide, nitride or boride, mostly measured as liquid drops and then raised by 28% (the median by which the solid metals' calculated surface energies exceed their liquids' measured surface tensions), were 1.3 J/m² too high on average, and their differences hardly beat predicting none (1.15 against 1.26 J/m²). The work functions of 41 faces, nearly all of elements, were 0.31 eV off, and 0.11 eV too low on average. Works between other compounds, and the distance, are unchecked. About a fifth of the library was added after this comparison: most of its magnets, ordered alloys and semimetals, every crystal of over 24 atoms, and those with Pr, Nd or a noble gas.", "properties": {"work of separation": {"bar": "missed, with an error in a change of 1.18 J/m², against a bar of 0.45 and 1.44 for predicting no change", "least_change_taken_as_resolved": "1.45 J/m²"}, "contact potential": {"bar": "missed, with an error in a change of 0.41 eV, against a bar of 0.30 and 0.82 for predicting no change", "least_change_taken_as_resolved": "0.45 eV"}}}, "known_limit": "Where our DFT code holds a lanthanide's 4f shell in the core, it uses pslibrary's PAW files with an added f projector. That projector was set by agreement with VASP, so a repeat in VASP isn't wholly independent.", "warnings": ["The 4f electrons of Lu are held in the core, as for a trivalent atom, by pslibrary's PAW files with an added f projector that was set by agreement with VASP.", "Nothing tests how far the two crystals would react in time, or whether this interface could be grown. Other faces, endings or oxygen contents can give very different values."], "caution": "Some of these results are doubtful; see the notes after them.", "substrate": {"formula": "LuRh2", "space_group": "Fd-3m", "lattice_lengths_A": [7.389, 7.389, 7.389], "face": "(110)", "cells_in_the_ending": 1, "outer_planes_before_relaxing": "Rh₂, Lu₂Rh₂ at 1.3 Å, Rh₂ at 2.6 Å", "on_the_relaxed_bare_face": "each element's outermost atom lies at a depth of 0.0 Å for Rh and 1.0 Å for Lu", "bare_work_function_eV": 4.33}, "film": {"formula": "SrMg", "space_group": "Pm-3m", "lattice_lengths_A": [4.179, 4.179, 4.179], "face": "(110)", "cells_in_the_ending": 1, "outer_planes_before_relaxing": "SrMg, SrMg at 3.0 Å", "on_the_relaxed_bare_face": "each element's outermost atom lies at a depth of 0.0 Å for Sr and 0.2 Å for Mg", "note": "The lattice lengths are the unstrained crystal's, and the bare levels the strained film's.", "bare_work_function_eV": 2.88}, "fit": "3 cells of SrMg(110) on 2 of LuRh₂(110), with [1-11] along [001], in 77.2 Å² and 84 atoms; the film is strained by +2.1% and +2.1% in the plane and −1.1% along its normal", "values": {"work_of_separation_J_per_m2": 2.64, "shortest_distance_across_A": 2.59, "contact_potential_eV": -1.45}, "standard_errors": {}, "definitions": {"work_of_separation_J_per_m2": "The energy to part the interface into two relaxed slabs, with the film still strained.", "shortest_distance_across_A": "The shortest distance between an atom of the substrate and one of the film.", "contact_potential_eV": "The film's work function less the substrate's, on the bare faces that join."}, "search": ["the learned potential PET-MAD, with D3's dispersion, relaxed 30 placings of 3 pairs of endings, and has a work of separation of 2.73 J/m² for this one", "LuRh₂ ends, before relaxing and in one cell of its face, in Rh₂, Lu₂Rh₂ at 1.3 Å, Rh₂ at 2.6 Å", "SrMg ends, before relaxing and in one cell of its face, in SrMg, SrMg at 3.0 Å"], "other_endings": ["in the same DFT with LuRh₂ ending in Rh, Lu₂Rh₂ at 1.3 Å, Rh₂ at 2.6 Å (the cut goes through a plane of Rh₂, and leaves it partly filled, with Rh), which ranks 0.36 J/m² behind: contact potential −1.27 eV and work of separation 2.24 J/m², with a bare work function of 4.14 eV for LuRh₂ and Mg–Rh nearest across (its joined cell's furthest atom, of Mg, moved 1.93 Å; less sure, for a rearranged joined cell and a slab that may have changed form)", "in the same DFT with LuRh₂ ending in Lu₂Rh₂, Rh₂ at 1.3 Å, Lu₂Rh₂ at 2.6 Å, which ranks 0.85 J/m² behind: contact potential −0.93 eV and work of separation 1.79 J/m², with a bare work function of 3.80 eV for LuRh₂ and Mg–Rh nearest across (its joined cell's furthest atom, of Mg, moved 1.24 Å; less sure, for a rearranged joined cell)"], "bonding": "shortest distance across 2.59 Å (Mg–Rh, the film's atom first); contacts within 1.17 times their covalent radii and 0.7 Å of both atoms' shortest: Mg–Rh 11.7 per nm² at 2.59–3.09 Å, Sr–Rh 10.4 per nm² at 2.66–3.42 Å, Mg–Lu 2.6 per nm² at 3.24–3.28 Å, Sr–Lu 1.3 per nm² at 3.65 Å", "structure": {"cell_A": [[0.0, 7.389, 0.0], [-10.45, 0.0, 0.0], [0.0, 0.0, 35.84]], "symbols": "Lu Lu Rh Rh Rh Rh Lu Lu Rh Rh Rh Rh Lu Lu Rh Rh Rh Rh Lu Lu Rh Rh Rh Rh Lu Lu Rh Rh Rh Rh Lu Lu Rh Rh Rh Rh Lu Lu Rh Rh Rh Rh Lu Lu Rh Rh Rh Rh Lu Lu Rh Rh Rh Rh Lu Lu Rh Rh Rh Rh Sr Mg Sr Mg Sr Mg Sr Mg Sr Mg Sr Mg Sr Mg Sr Mg Sr Mg Sr Mg Sr Mg Sr Mg", "substrate_atoms": 60, "positions_from_the_learned_potential_A": [[-5.22, 1.97, 6.95], [-2.61, 7.25, 6.94], [-1.3, 4.61, 6.98], [-3.91, 4.62, 6.98], [-2.61, 2.69, 7.98], [-5.23, 6.55, 7.98], [-2.61, 5.5, 9.46], [-5.23, 3.73, 9.46], [-3.91, 0.92, 9.41], [-1.3, 0.93, 9.41], [-5.22, 6.44, 10.63], [-2.61, 2.8, 10.63], [-5.23, 1.85, 11.99], [-2.61, 0.0, 11.99], [-1.31, 4.62, 11.99], [-3.92, 4.62, 11.99], [-2.62, 2.74, 13.24], [-5.24, 6.49, 13.26], [-2.62, 5.53, 14.56], [-5.23, 3.69, 14.6], [-3.92, 0.9, 14.6], [-1.31, 0.91, 14.55], [-5.26, 6.46, 15.92], [-2.62, 2.77, 15.85], [-5.19, 1.97, 17.31], [-2.63, 7.27, 17.22], [-1.33, 4.61, 17.12], [-3.93, 4.6, 17.07], [-2.29, 2.37, 18.48], [-5.22, 6.91, 18.62], [-10.45, 1.97, 6.95], [-7.84, 7.25, 6.94], [-6.53, 4.61, 6.98], [-9.14, 4.62, 6.98], [-7.84, 2.69, 7.98], [-0.0, 6.55, 7.98], [-7.84, 5.5, 9.46], [-0.0, 3.73, 9.46], [-9.14, 0.92, 9.41], [-6.53, 0.93, 9.41], [-10.45, 6.44, 10.63], [-7.84, 2.8, 10.63], [0.0, 1.85, 11.99], [-7.84, 0.0, 11.99], [-6.53, 4.62, 11.99], [-9.14, 4.62, 11.99], [-7.84, 2.76, 13.26], [-10.43, 6.5, 13.22], [-7.82, 5.54, 14.62], [-10.44, 3.72, 14.55], [-9.13, 0.93, 14.57], [-6.52, 0.94, 14.61], [-10.44, 6.41, 15.81], [-7.8, 2.81, 15.9], [-10.45, 1.86, 17.07], [-7.82, 7.37, 17.25], [-6.51, 4.61, 17.24], [-9.13, 4.65, 17.18], [-8.12, 2.52, 18.55], [-0.06, 6.6, 18.4], [-8.6, 2.89, 28.9], [-1.63, 1.66, 28.73], [-10.34, 0.43, 25.95], [-10.34, 4.13, 26.03], [-8.64, 2.91, 23.05], [-2.08, 2.01, 22.77], [-10.27, 0.84, 20.46], [-0.13, 4.06, 19.48], [-1.64, 5.36, 28.9], [-5.12, 4.13, 28.73], [-3.37, 2.9, 25.95], [-3.37, 6.59, 26.03], [-1.53, 5.56, 23.04], [-5.13, 3.69, 23.0], [-3.59, 4.58, 19.91], [-3.51, 0.85, 20.19], [-5.12, 0.43, 28.9], [-8.6, 6.59, 28.73], [-6.86, 5.36, 25.95], [-6.85, 1.67, 26.03], [-5.16, 0.08, 23.1], [-8.54, 6.62, 23.16], [-7.43, 5.16, 20.04], [-6.58, 1.35, 20.21]], "relaxed_positions_A": [[-5.22, 1.97, 6.95], [-2.61, 7.25, 6.94], [-1.3, 4.61, 6.98], [-3.91, 4.62, 6.98], [-2.61, 2.69, 7.98], [-5.23, 6.55, 7.98], [-2.61, 5.5, 9.46], [-5.23, 3.73, 9.46], [-3.91, 0.92, 9.41], [-1.3, 0.93, 9.41], [-5.22, 6.44, 10.63], [-2.61, 2.8, 10.63], [-5.23, 1.85, 11.99], [-2.61, 0.0, 11.99], [-1.31, 4.62, 11.99], [-3.92, 4.62, 11.99], [-2.62, 2.75, 13.24], [-5.24, 6.47, 13.26], [-2.63, 5.53, 14.57], [-5.23, 3.69, 14.62], [-3.93, 0.91, 14.59], [-1.32, 0.91, 14.55], [-5.24, 6.45, 15.86], [-2.62, 2.79, 15.81], [-5.19, 1.98, 17.31], [-2.61, 7.27, 17.23], [-1.3, 4.6, 17.11], [-3.91, 4.61, 17.12], [-2.34, 2.42, 18.4], [-5.23, 6.85, 18.51], [-10.45, 1.97, 6.95], [-7.84, 7.25, 6.94], [-6.53, 4.61, 6.98], [-9.14, 4.62, 6.98], [-7.84, 2.69, 7.98], [-0.0, 6.55, 7.98], [-7.84, 5.5, 9.46], [-0.0, 3.73, 9.46], [-9.14, 0.92, 9.41], [-6.53, 0.93, 9.41], [-10.45, 6.44, 10.63], [-7.84, 2.8, 10.63], [0.0, 1.85, 11.99], [-7.84, 0.0, 11.99], [-6.53, 4.62, 11.99], [-9.14, 4.62, 11.99], [-7.83, 2.77, 13.25], [-10.44, 6.49, 13.22], [-7.81, 5.55, 14.61], [-10.44, 3.72, 14.55], [-9.13, 0.93, 14.57], [-6.53, 0.93, 14.59], [-10.44, 6.41, 15.78], [-7.81, 2.82, 15.85], [-10.45, 1.86, 17.07], [-7.82, 7.36, 17.25], [-6.51, 4.61, 17.22], [-9.12, 4.64, 17.16], [-8.1, 2.52, 18.46], [-0.01, 6.61, 18.33], [-8.58, 2.93, 28.98], [-1.61, 1.7, 28.82], [-10.31, 0.47, 26.03], [-10.31, 4.16, 26.11], [-8.65, 2.9, 23.13], [-2.11, 1.97, 22.83], [-10.34, 0.79, 20.47], [-0.1, 4.08, 19.49], [-1.61, 5.39, 28.98], [-5.09, 4.16, 28.82], [-3.35, 2.93, 26.03], [-3.34, 6.63, 26.11], [-1.51, 5.54, 23.16], [-5.16, 3.74, 23.08], [-3.53, 4.61, 19.98], [-3.55, 0.87, 20.17], [-5.09, 0.46, 28.98], [-8.57, 6.62, 28.82], [-6.83, 5.39, 26.03], [-6.83, 1.7, 26.11], [-5.16, 0.13, 23.19], [-8.53, 6.6, 23.16], [-7.38, 5.09, 20.07], [-6.66, 1.25, 20.2]], "largest_force_eV_per_A": 0.019}, "notes_on_the_results": {"warnings": ["The joined cell has rearranged, moving an atom of Sr in SrMg by 1.7 Å, and another search could end elsewhere.", "In the joined cell, through much of the slab of SrMg, some distances between neighbours have changed by about 0.3 Å beyond any strain, so it may no longer have the structure that is named."]}, "run_times": ["structure search with the learned potential PET-MAD and D3 (84 atoms): 235 s on 16 vCPUs (AMD EPYC).", "r²SCAN+rVV10 relaxation of a slab in our DFT code, 7 runs (24 to 84 atoms): 43 to 479 s each on 16 vCPUs (AMD EPYC).", "r²SCAN+rVV10 single point of a slab in our DFT code, 7 runs (24 to 84 atoms): 82 to 507 s each on 16 vCPUs (AMD EPYC, Intel Xeon)."]}